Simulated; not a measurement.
{"formula": "KSn2(PO4)3", "space_group": "R-3", "property": "band gap under pressure", "method": {"name": "r²SCAN, from cells of slightly less and more volume with the shape and atoms relaxed, at 0 K", "program": "dft", "known_error": "In our tests of r²SCAN on nine mostly stiff crystals without moments, the gap's dE/d ln V was on average 1.0 eV from the measured one and its dE/dP 7 meV per GPa, though a soft crystal's error per GPa can be many times that."}, "notes": ["The slopes leave out spin–orbit coupling, which can change them.", "The remaining notes are on the crystal's structure and ground state.", "The gap in r²SCAN is typically 20 to 30% too narrow, by our tests."], "caution": "Some of these results are doubtful; see the notes after them.", "values": {"gap_slope_with_pressure_meV_per_GPa": null, "gap_slope_with_log_volume_eV": null, "least_direct_gap_slope_with_log_volume_eV": null, "hydrostatic_bulk_modulus_GPa": 57.1}, "structure": {"cell": {"a": 8.362, "c": 23.667}, "sites": [["K", "3a", 0, 0, 0], ["K", "3b", 0, 0, 0.5], ["Sn", "6c", 0, 0, 0.1478], ["Sn", "6c", 0, 0, 0.3462], ["P", "18f", 0.0002, 0.29, 0.2505], ["O", "18f", 0.0261, 0.2134, 0.1947], ["O", "18f", 0.032, 0.8298, 0.0926], ["O", "18f", 0.0762, 0.8582, 0.3995], ["O", "18f", 0.085, 0.8556, 0.7025]], "relaxed_in": "r²SCAN", "starting_structure": "a measured one from the Crystallography Open Database"}, "ground_state": {"method": "r²SCAN", "program": "dft", "energy_above_hull_meV_per_atom": 0, "band_gap_eV": 4.63, "band_gap_with_spin_orbit_eV": 4.63, "magnetic_order": "none"}, "notes_on_the_results": {"notes": ["With 2% less and more volume (steps of 0.02 in ln V), and the shape and atoms relaxed, the pressure changes by +1.18 and −1.10 GPa, which is a bulk modulus of 57.1 GPa. Each 1% of volume changes a by 0.45% and c by 0.10%.", "The r²SCAN gap changes by +123 meV when squeezed and by −156 meV when stretched. Those make no single slope. The squeezed side alone gives a dE/d ln V of −6.17 eV and the stretched side −7.78, and neither counts as a result.", "The least direct gap changes by +114 meV when squeezed and by −129 meV when stretched. Those make no single slope. The squeezed side alone gives a dE/d ln V of −5.68 eV and the stretched side −6.43, and neither counts as a result."]}, "run_times": {"this_property": ["r²SCAN relaxation in a fixed cell, 5 runs (36 atoms, 98 k-points): from 23 s (2 steps) to 42 s (6 steps) on 16 vCPUs (AMD EPYC), summing to 2.4 min.", "r²SCAN single point with band energies, 3 runs (36 atoms, 25 k-points, bands at 31 k-points): 11 to 13 s each on 16 vCPUs (AMD EPYC), summing to 36 s.", "Together these used 47 vCPU-minutes."]}}